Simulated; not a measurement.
{"formula": "Ti2Ru", "space_group": "I4/mmm", "property": "Bader charges", "method": {"name": "r²SCAN, with Bader's analysis of an all-electron density by linearised augmented plane waves (LAPW), on the structure that was relaxed by PAW", "program": "The DFT code, after a first analysis in the DFT code", "known_error": "LAPW is used since a first analysis by PAW showed a very flat density between the atoms. There a small change of the density can create, remove or multiply the electrons outside the atoms, and the DFT code warns that even a small error or strain can change an atom's charge by over 1 e. We give no figure for LAPW's own error, and these values are for one functional, one volume and one k-mesh, and for its default basis. A larger basis can still change or remove a faint maximum."}, "notes": ["A Bader charge is not an oxidation state: in a salt it's usually smaller, and in an alloy it also counts how the atoms share the space.", "Our own script averages the atoms' charges, and gives any maximum of the density on a bond between two like atoms of a non-metal or metalloid to those atoms.", "Electrons between the atoms, as in an electride, count as an atom's unless the density has a maximum there."], "caution": "The crystal's structure or ground state is in some doubt; see the notes after the results.", "values": {"mean_charges_e": {"Ti": 0.9, "Ru": -1.74}, "mean_basin_volumes_Å3": {"Ti": 11.9, "Ru": 21.4}, "electrons_outside_the_atoms_per_formula_unit": 0.07}, "structure": {"cell": {"a": 3.076, "c": 9.623}, "sites": [["Ti", "4e", 0, 0, 0.344], ["Ru", "2a", 0, 0, 0]], "relaxed_in": "r²SCAN", "starting_structure": "a calculated one, made by putting other elements into a structure from the Materials Project or the Crystallography Open Database and relaxing it with the learned potential PET-OMat"}, "ground_state": {"method": "r²SCAN", "program": "dft", "energy_above_hull_meV_per_atom": 19, "magnetic_order": "none"}, "notes_on_the_results": {"notes": ["The density has maxima away from the nuclei, whose 0.07 electrons per formula unit belong to no atom.", "Those maxima are faint: on the way to a nearby nucleus the density falls by at most 0.11%. The charges of a formula unit's atoms add up to the electrons outside the atoms, and so depend on them too.", "A run by PAW on the same build, with a cutoff of 700 eV, has 0.07 electrons per formula unit outside the atoms, and the same charges within 0.01 e.", "The remaining notes are on the crystal's structure and ground state.", "Another structure of this formula, one from OQMD in space group Cmcm, lies 18 meV per atom below the crystal."]}, "run_times": {"this_property": ["r²SCAN single point with Bader charges (3 atoms, 4,608 k-points): 16 s on 4 vCPUs (AMD EPYC).", "r²SCAN all-electron LAPW single point with Bader charges (3 atoms, 4,608 k-points): 1.7 min on 4 vCPUs (Intel Xeon).", "r²SCAN single point with Bader charges (3 atoms, 4,608 k-points, 700 eV cutoff): 18 s on 4 vCPUs (Intel Xeon).", "Together these used 9.2 vCPU-minutes."]}}